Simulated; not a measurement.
{"formula": "NaZnSbS3", "space_group": "P2_1/m", "property": "band gap", "method": {"name": "HSE06, without phonons or spin–orbit coupling, but for the values that name the coupling", "program": "dft", "known_error": "In our tests on 150 semiconductors to which it gave 1 to 4 eV, HSE06 missed the measured gap by 0.3 eV on average, and was up to about 1 eV too narrow in ionic ones."}, "notes": ["HSE06's band edges were sought on its k-mesh, at points where the ground state's bands lie at or near their edges, and where its own levels pointed to a narrower gap. So a place that symmetry doesn't fix is usually taken from those bands, and is only rough.", "The change that spin–orbit coupling makes to the gap is from HSE06 made self-consistent with it.", "Coordinates of k are in the reciprocal axes of the conventional cell."], "structure": {"cell": {"a": 7.812, "b": 3.847, "c": 10.318, "beta": 98.09}, "sites": [["Na", "2e", 0.2537, 0.25, 0.2503], ["Zn", "2e", 0.6098, 0.25, 0.0888], ["Sb", "2e", 0.1487, 0.25, 0.6431], ["S", "2e", 0.5452, 0.25, 0.8582], ["S", "2e", 0.8396, 0.25, 0.5666], ["S", "2e", 0.8936, 0.25, 0.1874]], "relaxed_in": "r²SCAN+rVV10", "starting_structure": "a calculated one from the Alexandria database"}, "values": {"band_gap_eV": 2.42, "gap_type": "indirect", "valence_top_at": "near k = (0, 0.14, 0.5)", "conduction_bottom_at": "zone-boundary point k = (0.5, 0, −0.5)", "least_direct_gap_eV": 2.7, "least_direct_gap_at": "near k = (0.45, 0, −0.39)", "band_gap_with_spin_orbit_eV": 2.37, "least_direct_gap_with_spin_orbit_eV": 2.64}, "ground_state": {"method": "r²SCAN+rVV10", "program": "dft", "energy_above_hull_meV_per_atom": 97, "band_gap_eV": 1.86, "band_gap_with_spin_orbit_eV": 1.82, "magnetic_order": "none"}, "run_times": {"this_property": ["HSE06 single point with band energies, 2 runs (12 atoms): 13 s (18 k-points, bands at 4 k-points) and 16 s (30 k-points, bands at 5 k-points) on 16 vCPUs (Intel Xeon).", "HSE06+SOC single point with band energies (12 atoms, 18 k-points, bands at 4 k-points): 83 s on 16 vCPUs (Intel Xeon).", "Together these used 30 vCPU-minutes."]}}